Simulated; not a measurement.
{"formula": "SrGe2F6", "space_group": "C2/m", "property": "surface energy and band edges", "of": {"face": "(2 0 1)", "termination": "F, with GeF2 at 0.63 Å beneath it as cut"}, "method": {"name": "r²SCAN+rVV10 on a slab, with HSE06 for the band edges that are marked so", "program": "dft", "known_error": "In our tests on ten faces, ionisation energies were on average 0.4 eV off in HSE06 and 0.8 in r²SCAN, and up to 1.1 and 1.7 too low (MgO), and seven faces' affinities 0.3 and 0.4 eV off on average, and up to 0.9 and 1.2; the surface energy is untested."}, "notes": ["The cut breaks 5.0 Sr–F (2.51 Å) bonds per nm², for the two new faces together.", "The slab is bare and stoichiometric. A learned potential (PET-OMat) chose its cut and starting positions, from which r²SCAN+rVV10 relaxed it, with its middle held. A reconstruction may have been missed.", "The remaining notes are on the crystal's structure and ground state.", "The gap of a halide in r²SCAN+rVV10 is typically 25 to 35% too narrow, by our tests."], "caution": "Some of these results are doubtful; see the notes after them.", "values": {"surface_energy_J_per_m2": null, "ionisation_energy_eV": 6.57, "electron_affinity_eV": 2.38, "ionisation_energy_hse06_eV": 7.0, "electron_affinity_hse06_eV": 2.02, "gap_at_face_eV": 4.19, "tensile_surface_stress_averaged_over_directions_N_per_m": 0.7, "outer_atoms_move_out_from_slab_middle_A": {"F": -0.12}}, "structure": {"cell": {"a": 9.861, "b": 6.725, "c": 4.412, "beta": 79.77}, "sites": [["Sr", "2a", 0, 0, 0], ["Ge", "4i", 0.3339, 0, 0.4411], ["F", "4i", 0.1417, 0, 0.4185], ["F", "8j", 0.1388, 0.3026, 0.8517]], "relaxed_in": "r²SCAN+rVV10", "starting_structure": "a calculated one from the Alexandria database", "slab": {"atoms": 45, "thickness_A": 17.8, "surface_cell": {"a": 6.72, "b": 6.88, "gamma": 60.7}}}, "ground_state": {"method": "r²SCAN+rVV10", "program": "dft", "energy_above_hull_meV_per_atom": 96, "magnetic_order": "none"}, "notes_on_the_results": {"notes": ["Relaxed in a learned potential, the crystal would itself distort in this face's cell. That may have lowered the surface energy by up to 0.12 J/m², so it isn't given as a value. The slab's free planes may have distorted too, so its other values are less sure.", "The remaining notes are on the crystal's structure and ground state.", "The crystal's relaxation moved far from the starting structure.", "The crystal's strongest bonds, judged by their lengths, formed layers before its relaxation, and now form a three-dimensional network."]}, "run_times": {"this_property": ["The learned potential PET-OMat, first guess at the structure, which DFT may not use (9 atoms): 12 s on 4 vCPUs (AMD EPYC).", "The learned potential PET-OMat, screening and relaxations of candidate slabs, 3 runs (at most 128 atoms): from 92 s (1 face) to 12 min (14 faces) on 16 vCPUs (AMD EPYC), summing to 19 min.", "r²SCAN+rVV10 relaxation in a fixed cell, 8 runs (cell with vacuum): from 13 s (27 atoms, 9 k-points, 7 steps) to 1.9 min (72 atoms, 8 k-points, 15 steps) on 16 vCPUs (AMD EPYC), summing to 5.4 min.", "r²SCAN+rVV10 single point, 6 runs: from 7 s (9 atoms, 100 k-points) to 23 s (27 atoms, 9 k-points, cell with vacuum) on 4 vCPUs (AMD EPYC), summing to 84 s.", "r²SCAN+rVV10 single point, 10 runs: from 8 s (18 atoms, 50 k-points) to 36 s (72 atoms, 10 k-points, cell with vacuum) on 16 vCPUs (AMD EPYC), summing to 3.3 min.", "r²SCAN+rVV10 single point with band energies, 4 runs (cell with vacuum): from 27 s (45 atoms, 9 k-points, bands at 13 k-points) to 91 s (72 atoms, 10 k-points, bands at 26 k-points) on 16 vCPUs (AMD EPYC), summing to 3.9 min.", "r²SCAN+rVV10 single point with band energies, 2 runs (9 atoms, bands at 1 k-point): 6 s (45 k-points) and 6 s (50 k-points) on 4 vCPUs (AMD EPYC).", "HSE06 single point with band energies (9 atoms, 45 k-points, bands at 6 k-points): 12 s on 16 vCPUs (AMD EPYC).", "HSE06 single point, 3 runs (27 atoms, cell with vacuum): from 19 s (4 k-points) to 34 s (9 k-points) on 16 vCPUs (AMD EPYC), summing to 82 s.", "Together these used 8.9 vCPU-hours.", "These runs were for 4 cuts of its faces together."]}}